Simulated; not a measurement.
{"material": "amorphous Ge₄₃Ag₁₉Te₃₈", "nominal_atomic_percent": {"Ag": 19.0, "Ge": 43.0, "Te": 38.0}, "how_its_cells_were_made": "The learned potential PET-MAD-S 1.6 cooled 6 melts of about 100 atoms (starting temperature 900 to 1100 K) at 7.3 to 8.6 K/ps, under 1 GPa and with its pressure corrected to DFT's, to 45% of their starting temperature, and then to 300 K in a few ps. VASP, in r²SCAN+rVV10 without spin, then relaxed each glass's atoms and volume at 0 K. The melts were cooled under a load, which was chosen to bring six trial glasses near their measured densities. So fast a quench leaves more disorder than a real glass has, and the composition may really crystallise or unmix.", "cell": "Number 5 of 6. One cell's values scatter about the glass's.", "atoms_in_the_cell": {"Ag": 18, "Ge": 42, "Te": 37}, "structure": {"method": "A learned potential's quench, last relaxed in r²SCAN+rVV10 by our DFT code.", "cubic_cell_side_angstrom": 13.752, "positions_angstrom": {"Ag": [[10.24, 3.71, 6.88], [2.52, 3.72, 11.89], [7.9, 0.48, 10.75], [7.88, 13.47, 0.2], [6.31, 10.93, 4.27], [7.02, 4.46, 10.22], [0.36, 11.64, 7.68], [8.21, 11.44, 9.71], [1.83, 10.56, 12.55], [12.4, 8.39, 3.07], [11.11, 2.2, 8.94], [3.47, 3.38, 4.9], [2.87, 0.97, 12.84], [12.64, 2.75, 0.05], [9.83, 9.58, 2.77], [1.32, 7.86, 13.23], [0.57, 0.61, 8.52], [7.9, 4.23, 12.88]], "Ge": [[2.65, 11.04, 2.68], [12.87, 12.32, 3.95], [6.84, 13.29, 6.88], [2.35, 1.01, 4.83], [5.55, 6.8, 2.64], [13.71, 11.91, 13.69], [6.76, 7.48, 0.59], [0.17, 2.21, 5.41], [1.42, 5.1, 1.99], [6.06, 12.84, 11.94], [13.63, 8.76, 11.29], [6.01, 9.81, 0.45], [2.62, 6.23, 9.94], [7.49, 8.45, 11.03], [9.95, 8.04, 10.8], [8.76, 6.18, 7.91], [6.62, 6.37, 12.11], [6.08, 10.32, 11.8], [1.36, 13.1, 3.25], [9.86, 1.53, 12.24], [10.61, 9.32, 5.2], [9.74, 3.34, 2.41], [3.75, 9.42, 11.32], [10.73, 7.42, 6.88], [7.92, 5.68, 5.62], [0.06, 6.14, 4.05], [12.03, 0.57, 5.22], [13.05, 10.69, 9.79], [11.03, 5.78, 10.5], [3.79, 10.92, 0.53], [3.41, 7.78, 3.55], [9.44, 4.23, 9.36], [3.44, 3.02, 7.55], [12.42, 12.46, 11.56], [12.97, 3.62, 7.42], [11.42, 6.93, 0.81], [4.6, 7.56, 7.2], [13.49, 6.35, 10.26], [5.69, 4.32, 2.84], [4.75, 1.7, 9.22], [8.46, 13.22, 3.82], [4.41, 13.17, 10.11]], "Te": [[2.54, 6.02, 5.32], [6.83, 7.89, 4.68], [3.98, 6.88, 12.33], [6.52, 3.46, 5.2], [7.78, 11.15, 1.84], [7.25, 2.79, 1.38], [1.89, 12.99, 10.84], [9.69, 1.83, 4.82], [0.72, 0.51, 0.94], [2.74, 8.8, 8.83], [1.37, 8.72, 2.13], [4.99, 2.7, 11.68], [10.61, 4.87, 12.94], [4.86, 13.35, 0.55], [12.42, 1.39, 11.26], [1.29, 3.25, 9.13], [5.84, 0.11, 4.5], [13.22, 6.53, 7.45], [7.11, 8.27, 8.39], [3.42, 3.33, 1.94], [11.33, 8.99, 12.8], [8.66, 11.57, 6.01], [10.37, 1.05, 1.12], [3.75, 10.07, 4.9], [10.61, 9.83, 8.97], [13.1, 10.17, 5.49], [11.69, 13.55, 7.68], [0.57, 5.07, 13.21], [5.64, 11.53, 8.43], [13.23, 3.57, 3.18], [7.31, 1.73, 8.39], [11.73, 11.41, 1.77], [2.55, 13.09, 6.85], [10.49, 5.62, 4.84], [9.02, 7.12, 1.93], [4.85, 5.17, 8.54], [9.73, 12.39, 11.93]]}}, "density": {"method": "The volume that VASP's r²SCAN+rVV10 gave after the learned potential's quench.", "known_error": "It was about 4% under the measured density in 32 chalcogenide glasses and films.", "g_per_cm3": 6.2}, "thermal_conductivity": {"method": "Calculated by the harmonic theory of Allen and Feldman, in r²SCAN+rVV10 without spin, by our plane-wave PAW DFT code. That relaxed the cell's atoms again at its volume, to 0.003 eV/Å, and found its force constants by perturbation theory, at 420 eV and Γ. They were interpolated to 4×4×4 wavevectors. The long-ranged forces of the Born charges are left out in this cell, where the filled and empty levels at that k-point, which may be a defect's, lie within 0.5 eV, and the levels there are smeared by 0.05 eV. A mode's diffusivity sums its couplings to the others by the heat flux, and we gave that sum's delta function a Gaussian's standard deviation of 0.35 meV, which is four spacings of the lower half of the modes. The modes have Bose–Einstein statistics, and the structure is frozen at every temperature. Anharmonicity, the long free paths of sound waves, any electrons' heat and a film's interfaces are left out.", "known_error": "It usually reads low, and it failed its check on changes. For about 35 chalcogenide glasses and films at room temperature, it gave a median of about 0.75 of the measured value, and 0.6 to 1.15 for eight in ten. Most bulk selenides read about 0.7, as did Ge₂Sb₂Te₅, the best-measured film, while one laboratory's films and two Te-rich glasses mostly read high. It followed the changes among bulk Ge–Ga–Se glasses, but among like tellurides it did worse than assuming none. Other temperatures are unchecked, and many such glasses soften or crystallise below 600 K.", "at_300_k_w_per_m_k": 0.186, "along_x_y_and_z_at_300_k_w_per_m_k": [0.19, 0.189, 0.18], "by_temperature_w_per_m_k": {"100 K": 0.171, "150 K": 0.18, "200 K": 0.183, "250 K": 0.185, "300 K": 0.186, "400 K": 0.187, "500 K": 0.188, "600 K": 0.188}}, "run_times": ["r²SCAN+rVV10 relaxation, perturbation theory and Allen–Feldman sums in our DFT code (97 atoms): 3,221 s on 16 vCPUs (AMD EPYC)."]}